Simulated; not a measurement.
{"formula": "Pd3In2Bi2", "space_group": "R-3m", "property": "electric field gradients and quadrupole couplings", "method": {"name": "r²SCAN+rVV10", "program": "our DFT code", "known_error": "In our tests on 74 crystals, 83 quadrupole couplings of various elements lay typically 10% from the measured ones, and within 25% four times in five, though small ones can be far off."}, "notes": ["The gradients are for atoms at rest. Vzz is the tensor's principal value of largest size. A coupling is the size of eQVzz/h, for the isotope's tabulated quadrupole moment Q (Stone, IAEA, INDC(NDS)-0833, 2021, and for Bi arXiv:2503.19488). A site's number counts its element's sites in the structure's order. The gradients are calculated with harder PAW data than usual, which can change the gradients at elements other than Bi by about a tenth.", "Spin–orbit coupling is left out, which can move the gradients at and beside In and Bi. In our tests it moved some heavy elements' by next to nothing, and Bi's in Bi₂Se₃ by over half."], "caution": "Some of these results are doubtful; see the notes after them.", "values": {"sites": {"Pd1": {"Vzz_1e21_V_per_m2": -2.02, "asymmetry": 0.0, "isotope": "105Pd", "quadrupole_coupling_size_MHz": 32.2, "highest_NQR_line_MHz": 9.66}, "Pd2": {"Vzz_1e21_V_per_m2": 2.63, "asymmetry": 0.0, "isotope": "105Pd", "quadrupole_coupling_size_MHz": 41.9, "highest_NQR_line_MHz": 12.6}, "In": {"Vzz_1e21_V_per_m2": 11.0, "asymmetry": 0.0, "isotope": "115In", "quadrupole_coupling_size_MHz": 205, "highest_NQR_line_MHz": 34.2}, "Bi": {"Vzz_1e21_V_per_m2": 34.3, "asymmetry": 0.0, "Vzz_axis": "along c (towards a neighbouring Pd)", "isotope": "209Bi", "quadrupole_coupling_size_MHz": 350, "highest_NQR_line_MHz": 58.4}}}, "structure": {"cell": {"a": 4.545, "c": 25.338}, "sites": [["Pd", "3a", 0, 0, 0], ["Pd", "6c", 0, 0, 0.2615], ["In", "6c", 0, 0, 0.3736], ["Bi", "6c", 0, 0, 0.1196]], "relaxed_in": "r²SCAN+rVV10", "starting_structure": "a calculated one from the Alexandria database"}, "ground_state": {"method": "r²SCAN+rVV10", "program": "our DFT code", "energy_above_hull_meV_per_atom": 54, "magnetic_order": "none"}, "notes_on_the_results": {"notes": ["By Löwdin's projections, Bi's p orbital along the axis of Vzz holds 0.94 electrons, and the two across it 1.06 each on average. These counts move charge from anions to cations, so they compare only between sites with like neighbours, and to about 0.03 electron. In our tests an imbalance of under 0.2 electron followed the gradient poorly.", "The gradient at Pd1 and Pd2 is what is left of large parts that cancel. In our repeats of gradients over 0.3 × 10²¹ V/m² that passed our other checks, our DFT code's and VASP's sizes differed by over a quarter at 3 of 36 sites of Pd and 12 of 55 of Pt.", "At Pd1, Pd2 and In, a coarser mesh of k-points may change the gradient by up to a quarter, or by 0.04 × 10²¹ V/m² where it is small."]}, "run_times": {"this_property": ["Our DFT code, r²SCAN+rVV10 single point with electric field gradients, 2 runs (7 atoms, 800 eV cutoff): 20 s (1,372 k-points) and 27 s (2,916 k-points) on 16 vCPUs (AMD EPYC).", "Our DFT code, r²SCAN+rVV10 single point (7 atoms, 722 k-points): 18 s on 4 vCPUs (AMD EPYC).", "Together these used 14 vCPU-minutes."]}}